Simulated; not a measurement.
{"formula": "KTaB2O6", "space_group": "Pmn2_1", "property": "refractive index and optical absorption", "method": {"name": "r²SCAN by independent particles, moved to HSE06's gap, without excitons, local fields, phonons or spin–orbit coupling", "program": "dft", "known_error": "In our tests on 54 crystals with direct gaps over 1.2 eV, it missed the refractive index measured below the gap by 3% on average, while Abbe numbers were about a quarter too high, and absorption near the edge was often only half the measured."}, "notes": ["The onsets share the error of HSE06's gap. In our tests on 35 oxides of early transition metals to which it gave over 4 eV, HSE06's gap was always wider than the measured one, mostly an edge of absorption, by 1.0 eV on average.", "The remaining notes are on the crystal's structure and ground state.", "In a wide-gap oxide of Ti, V, Nb, Ta, Mo or W, the gap in r²SCAN is typically 0 to 15% below the measured edge of absorption, by our tests."], "caution": "Some of these results are doubtful; see the notes after them.", "values": {"refractive_index_at_long_wavelengths": 1.72, "electronic_permittivity": 2.96, "refractive_index_at_589_nm": 1.75, "refractive_index_at_589_nm_by_polarisation": {"along a": 1.73, "along b": 1.77, "along c": 1.74}, "birefringence_at_long_wavelengths": 0.036, "birefringence_at_589_nm": 0.043, "abbe_number": 40, "onset_of_direct_absorption_at_1_per_μm_eV": 5.91, "onset_above_band_gap_eV": 0.62, "onset_of_direct_absorption_at_10_per_μm_eV": 6.21, "direct_absorption_at_589_nm_per_μm": 0, "efficiency_of_an_ideal_solar_cell_0.5_μm_thick_by_direct_absorption_percent": 0.0}, "structure": {"cell": {"a": 7.429, "b": 3.91, "c": 9.285}, "sites": [["K", "2a", 0, 0.0279, 0], ["Ta", "2a", 0, 0.3125, 0.3923], ["B", "4b", 0.1661, 0.5156, 0.6808], ["O", "2a", 0, 0.5433, 0.7513], ["O", "2a", 0, 0.8414, 0.3929], ["O", "4b", 0.1833, 0.3617, 0.5509], ["O", "4b", 0.191, 0.3407, 0.2478]], "relaxed_in": "r²SCAN", "starting_structure": "a calculated one from the Materials Project"}, "ground_state": {"method": "r²SCAN", "program": "dft", "energy_above_hull_meV_per_atom": 13, "magnetic_order": "none"}, "notes_on_the_results": {"notes": ["Every transition is moved up by 1.10 eV, which makes the least direct gap 5.58 eV, as in HSE06. The band gap in HSE06 is 5.29 eV, and without phonons nothing is absorbed between the two.", "The transition across r²SCAN's least direct gap, at Γ, is weak: its Kane energy 2|p|²/m is 0.02 eV, as a mean over polarisations (0.00 along a, 0.00 along b and 0.05 along c). The first transition at that point whose mean Kane energy is 1 eV or more lies 0.81 eV higher.", "Direct absorption that is under 1 per μm, but can still matter in a thick piece, begins at the least direct gap of 5.58 eV.", "Some polarisation reaches 1 per μm at 5.90 eV, and at 6.01 eV all of them do, a spread of 0.11 eV. By axis, it is first reached at 5.90 eV along a, 5.90 eV along b and 6.01 eV along c.", "Up to 13 eV, the mean ε₂, smoothed, has peaks of 4.8 at 6.9 eV and 2.7 at 10.6 eV.", "Spin–orbit coupling, which is left out, narrows the least direct gap by 0.06 eV, and may move the onsets by as much."]}, "run_times": {"this_property": ["HSE06 single point with band energies (20 atoms, 30 k-points, bands at 7 k-points): 43 s on 16 vCPUs (Intel Xeon Platinum 8488C).", "r²SCAN single point with independent-particle optics, 2 runs (20 atoms, 72 k-points): 30 s (1 k-point for the optics, 45 empty bands) and 7.4 min (69 empty bands) on 4 vCPUs (AMD EPYC).", "Together these used 43 vCPU-minutes."]}}